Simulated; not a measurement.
{"formula": "Sc3Ni4Al2", "space_group": "C2/m", "property": "electric field gradients and quadrupole couplings", "method": {"name": "r²SCAN", "program": "our DFT code", "known_error": "In our tests on 74 crystals, 83 quadrupole couplings of various elements lay typically 10% from the measured ones, and within 25% four times in five, though small ones can be far off."}, "notes": ["The gradients are for atoms at rest. Vzz is the tensor's principal value of largest size. A coupling is the size of eQVzz/h, for the isotope's tabulated quadrupole moment Q (Stone, IAEA, INDC(NDS)-0833, 2021). A site's number counts its element's sites in the structure's order."], "caution": "Some of these results are doubtful; see the notes after them.", "values": {"sites": {"Sc1": {"Vzz_1e21_V_per_m2": -3.44, "asymmetry": 0.5, "isotope": "45Sc", "quadrupole_coupling_size_MHz": 18.3, "highest_NQR_line_MHz": 3.82}, "Sc2": {"Vzz_1e21_V_per_m2": -1.76, "asymmetry": 0.1, "isotope": "45Sc", "quadrupole_coupling_size_MHz": 9.36, "highest_NQR_line_MHz": 2.0}, "Ni1": {"Vzz_1e21_V_per_m2": 7.1, "asymmetry": 0.51, "isotope": "61Ni", "quadrupole_coupling_size_MHz": 27.8, "highest_NQR_line_MHz": 14.5}, "Ni2": {"Vzz_1e21_V_per_m2": 5.27, "asymmetry": 0.07, "isotope": "61Ni", "quadrupole_coupling_size_MHz": 20.7, "highest_NQR_line_MHz": 10.3}, "Al": {"Vzz_1e21_V_per_m2": 4.09, "asymmetry": 0.16, "Vzz_axis": "at 80° to its shortest bond (to Ni)", "isotope": "27Al", "quadrupole_coupling_size_MHz": 14.5, "highest_NQR_line_MHz": 4.32}}}, "structure": {"cell": {"a": 8.755, "b": 4.043, "c": 7.916, "beta": 94.46}, "sites": [["Sc", "2a", 0, 0, 0], ["Sc", "4i", 0.3681, 0, 0.6086], ["Ni", "4i", 0.0783, 0, 0.6339], ["Ni", "4i", 0.2793, 0, 0.9089], ["Al", "4i", 0.3272, 0, 0.2121]], "relaxed_in": "r²SCAN", "starting_structure": "a calculated one from the Alexandria database"}, "ground_state": {"method": "r²SCAN", "program": "our DFT code", "energy_above_hull_meV_per_atom": 60, "magnetic_order": "none"}, "notes_on_the_results": {"notes": ["By Löwdin's projections, Al's p orbital along the axis of Vzz holds 0.87 electrons, and the two across it 0.97 each on average. These counts move charge from anions to cations, so they compare only between sites with like neighbours, and to about 0.03 electron. In our tests an imbalance of under 0.2 electron followed the gradient poorly.", "The gradient at Ni1 and Ni2 is less sure than the known error says. In our repeats of gradients over 0.3 × 10²¹ V/m² that passed our other checks, our DFT code's and VASP's sizes differed by over a quarter at 17 of 48 sites of Ni and 12 of 44 of Ir, against 4% of all others.", "At Sc1, Sc2, Ni1 and Ni2, a coarser mesh of k-points may change the gradient by up to a quarter, or by 0.04 × 10²¹ V/m² where it is small."]}, "run_times": {"this_property": ["Our DFT code, r²SCAN single point with electric field gradients, 2 runs (9 atoms): 23 s (1,440 k-points) and 48 s (2,880 k-points) on 16 vCPUs (AMD EPYC).", "Our DFT code, r²SCAN single point (9 atoms, 675 k-points): 20 s on 16 vCPUs (AMD EPYC).", "Together these used 24 vCPU-minutes."]}}